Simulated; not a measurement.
{"what": "The least recoil energy that knocks H off a surface, as in sputtering and in the ion step of plasma atomic layer etching", "surface": "bare Cu(111), then modified (added H: 6 in the cell, or 9.1 per nm²)", "kick": "It's given to the H atom, along the outward normal.", "series": "Other records change the material, its ending, the modifier, its coverage, the kicked atoms or the angle.", "method": "Born–Oppenheimer molecular dynamics in plane-wave PAW DFT, with r²SCAN in VASP, a cutoff of 400 eV and no dipole correction. It has a shifted 2×2 mesh, Gaussian smearing of 0.2 eV, whose free energy it follows, and the PAW files Cu and H.", "search": "The kicked atoms are given one common velocity, and the rest start still, at 0 K. Velocity Verlet moves them on VASP's forces, with no thermostat and a time step that keeps each move under about 0.1 Å. As bonds stretch, the electrons are solved again from spin-polarised starts, and a lower state is taken. A trial near the threshold then goes back to about where that state became the lower. The energy that it still gains is added to the outward motion of the kicked atoms and their ligands. A trial ends once the leading atom has turned back, or has come clear, with whatever it carries, by 2.5 Å more than the covalent radii's sum and at least 4 Å, or by 0.8 Å less once it's over the whole slab and pulled by under 0.2 eV/Å. One that does neither in 1.6 ps or 700 steps, or that nears the slab's next image, counts as not leaving. One that is clear counts as leaving if it has energy to spare. That is its kinetic energy along the normal, less the binding that remains and the numerical drift of the total energy, of which a hot molecule, or one with atoms that weren't kicked, is charged only its rise's share. The binding comes from the slab and the fragment calculated apart, each neutral and as it stands. Kicks are tried until one that takes it off and one that doesn't lie within 6%. That assumes that a stronger kick never does less, which can fail where the atom runs into others or can take them with it. Where that seemed likely, a weaker kick was tried too.", "limits": "This is one site and one direction, and counts only the first flight. What leaves is taken to be neutral, and the electrons stay in their lowest state that was found. Their total spin is free to change, which a real flight may be too quick for, and would then cost more. There are no vibrations, which would spread the threshold, and no spin–orbit coupling, which would lower it for a heavy open-shell atom. It isn't the ion energy at which sputtering begins, since an ion passes on only part of its energy, and that has to be turned outwards.", "check_against_measurements": "Three thresholds in r²SCAN were checked against electron-beam damage. A threshold's largest part is the energy to free an atom, which was checked by 24 elements' cohesive energies, without zero-point or spin–orbit terms. In r²SCAN those are a mean of 0.36 eV (6%) off, and the differences between elements 0.51 eV (25%), of which 94% have the right sign. The three thresholds meet the marks that were set beforehand, but those differences miss theirs, of 20%, so a comparison between elemental solids is rough. Its bonds to other elements weren't checked.", "slab": "Cu₆₀H₆, over 66 Å². The slab was cut from the bulk crystal, with 5 atomic layers. The lowest 2 are held at the bulk's places. The modified layer is the lowest, in r²SCAN+rVV10 in our DFT code, of those that learned potentials proposed after 12,163 trial structures. A plasma leaves a layer that is less ordered, and often thicker. Its lattice is r²SCAN+rVV10's, from our DFT code. Its free atoms were relaxed in r²SCAN in VASP, to a largest force of 0.03 eV/Å.", "threshold_in_r²SCAN": {"eV": 2.65, "between_eV": [2.578, 2.72], "found": "where the spare energy vanishes, by interpolation", "the_H_leaves_just_above_it_as": "H", "ratio_to_the_frozen_removal_energy": 1.01}, "the_kicked_atoms": {"about": "In r²SCAN, before the kick. Bonds are judged by distance, up to 1.25 times the covalent radii's sum, but none is counted between a compound's cations, and only one for an H on a non-metal. Bader's charges scatter by about 0.1 e between like atoms.", "kicked_mass_Da": 1.0, "depth_of_the_H_under_the_highest_atom_Å": 0.0, "bonds_to_the_rest_Å": {"H–Cu": [1.72, 1.72, 1.74]}, "Bader_charges_e": {"the_kicked_H": -0.26, "mean_of_the_atoms_that_hold_it": {"Cu": 0.17}}}, "frozen_removal_energy": {"about": "The energy to take the kicked atoms far away with every atom frozen, theirs and the slab's, as single points on the r²SCAN structure. The slab and the free atoms are each neutral, and each the lowest that a few starting spins led to. The other methods start from r²SCAN's electronic states, and only rVV10 has long-range dispersion. Nothing relaxes, so it's more than a desorption energy.", "eV": {"r²SCAN": 2.64, "r²SCAN+rVV10": 2.68, "PBEsol": 2.73, "RPBE": 2.31}, "the_methods": "agree that it costs energy", "spread_eV": 0.42, "spread_%_of_r²SCAN's": 15.9, "moments_in_r²SCAN_μB": {"free H": 1, "the slab that is left": 0.0}}, "trials_in_r²SCAN": [{"kick_eV": 2.578, "outcome": "H comes clear, but would fall back", "after_fs": 29, "steps_calculated": 29, "highest_rise_Å": 2.24, "kinetic_energy_along_the_normal_eV": 0.01, "binding_that_remains_eV": 0.1, "spare_eV": -0.08, "gained_by_changes_of_spin_state_eV": 0.01, "drift_of_the_total_energy_%_of_the_kick": -0.7}, {"kick_eV": 2.72, "outcome": "H leaves", "after_fs": 20, "steps_calculated": 27, "highest_rise_Å": 2.27, "kinetic_energy_along_the_normal_eV": 0.14, "binding_that_remains_eV": 0.1, "spare_eV": 0.07, "gained_by_changes_of_spin_state_eV": 0.02, "drift_of_the_total_energy_%_of_the_kick": -0.7}, {"kick_eV": 3.992, "outcome": "H leaves", "after_fs": 11, "steps_calculated": 27, "highest_rise_Å": 2.32, "kinetic_energy_along_the_normal_eV": 1.41, "binding_that_remains_eV": 0.09, "spare_eV": 1.35, "gained_by_changes_of_spin_state_eV": 0.02, "drift_of_the_total_energy_%_of_the_kick": -0.5}], "the_slowest_flight_that_left": {"about": "In r²SCAN, after the kick of 2.72 eV. The rise, the kinetic energy and the pull are along the normal, for the centre of mass of the kicked atoms with any ligands that hung on them, less any that have broken away. Their moment is that within the PAW spheres, which hold only part of it.", "columns": ["fs", "rise_Å", "kinetic_energy_eV", "the_cell's_potential_energy_eV", "pull_back_eV_per_Å", "moment_μB"], "rows": [[2.44, 0.54, 2.18, 0.54, 1.74, 0.0], [5.41, 1.06, 1.16, 1.55, 1.93, 0.0], [9.9, 1.58, 0.43, 2.27, 0.77, 0.3], [15.67, 2.01, 0.21, 2.49, 0.32, 0.35]], "hardest_pull_eV_per_Å": 1.99, "at_a_rise_of_Å": 0.89, "as_H_comes_clear": {"angle_from_the_normal_deg": 4, "kinetic_energy_of_its_sideways_motion_eV": 0.0, "kinetic_energy_of_the_slab_eV": 0.01, "largest_move_of_an_atom_of_the_slab_Å": 0.03}}, "least_energy_of_a_particle_that_could_give_the_kick": {"about": "By the kinematics of one elastic head-on collision, from the r²SCAN threshold. They hold only for one direct hit from behind the atom, as by an electron that has crossed a thin foil, and aren't thresholds for a plasma's ions.", "an_ion_eV": {"He": 4.13, "Ne": 14.6, "Ar": 27.6, "Kr": 56.5, "Xe": 87.7}, "an_electron_keV": 1.22}, "tests_of_the_method": {"The frozen removal energy in r²SCAN on a shifted 4×4 mesh": {"eV": 2.64, "difference_eV": 0.01, "difference_%": 0.3}}, "structure": {"about": "In Å, with atoms counted from 0.", "cell": [[8.721, 0.0, 0.0], [-4.36, 7.553, 0.0], [0.0, 0.0, 23.2]], "symbols": ["Cu", "Cu", "Cu", "Cu", "Cu", "Cu", "Cu", "Cu", "Cu", "Cu", "Cu", "Cu", "Cu", "Cu", "Cu", "Cu", "Cu", "Cu", "Cu", "Cu", "Cu", "Cu", "Cu", "Cu", "Cu", "Cu", "Cu", "Cu", "Cu", "Cu", "Cu", "Cu", "Cu", "Cu", "Cu", "Cu", "Cu", "Cu", "Cu", "Cu", "Cu", "Cu", "Cu", "Cu", "Cu", "Cu", "Cu", "Cu", "Cu", "Cu", "Cu", "Cu", "Cu", "Cu", "Cu", "Cu", "Cu", "Cu", "Cu", "Cu", "H", "H", "H", "H", "H", "H"], "positions": [[-1.454, 2.518, 2.0], [-1.454, 5.035, 2.0], [-3.634, 6.294, 2.0], [0.727, 1.259, 2.0], [0.727, 3.776, 2.0], [2.907, 0.0, 2.0], [2.907, 2.518, 2.0], [2.907, 5.035, 2.0], [0.727, 6.294, 2.0], [5.087, 1.259, 2.0], [5.087, 3.776, 2.0], [7.267, 0.0, 2.0], [-0.727, 1.259, 4.056], [-0.727, 3.776, 4.056], [-2.907, 5.035, 4.056], [1.454, 0.0, 4.056], [1.454, 2.518, 4.056], [-0.727, 6.294, 4.056], [3.634, 1.259, 4.056], [3.634, 3.776, 4.056], [1.454, 5.035, 4.056], [5.814, 0.0, 4.056], [5.814, 2.518, 4.056], [3.634, 6.294, 4.056], [-0.004, -0.006, 6.12], [-0.004, 2.512, 6.114], [-2.184, 3.771, 6.114], [-2.184, 6.288, 6.12], [2.177, 1.253, 6.115], [-0.004, 5.029, 6.12], [4.357, -0.006, 6.114], [4.356, 2.511, 6.12], [2.177, 3.77, 6.12], [2.177, 6.288, 6.115], [6.537, 1.253, 6.12], [4.357, 5.029, 6.114], [-3.634, 6.29, 8.198], [0.725, 1.255, 8.215], [-1.456, 2.514, 8.202], [-1.457, 5.033, 8.198], [2.905, -0.003, 8.202], [0.727, 3.772, 8.198], [0.725, 6.29, 8.215], [5.087, 1.255, 8.198], [2.903, 2.516, 8.198], [2.905, 5.032, 8.202], [7.263, -0.002, 8.198], [5.085, 3.773, 8.215], [-2.912, 5.026, 10.339], [1.449, -0.005, 10.339], [-0.728, 1.252, 10.338], [-0.731, 3.769, 10.195], [-0.728, 6.287, 10.339], [1.449, 2.509, 10.339], [1.449, 5.03, 10.339], [5.809, -0.009, 10.339], [3.629, 1.251, 10.195], [3.632, 3.77, 10.338], [3.629, 6.286, 10.195], [5.809, 2.513, 10.339], [5.074, 3.753, 11.269], [2.18, 3.776, 11.256], [0.713, 6.271, 11.27], [0.713, 1.236, 11.27], [-2.18, 1.259, 11.256], [-2.18, 6.294, 11.256]], "held_atoms": [0, 1, 2, 3, 4, 5, 6, 7, 8, 9, 10, 11, 12, 13, 14, 15, 16, 17, 18, 19, 20, 21, 22, 23], "kicked_atoms": [60], "direction_of_the_kick": [0, 0, 1], "moves_of_over_0.2_Å_by_the_end_of_the_trial_at_2.72_eV": {"H 60": [-0.02, -0.04, 2.27]}}, "run_times": ["r²SCAN relaxation in VASP (66 atoms): 1,585 s on 32 vCPUs (AMD EPYC).", "single point in VASP (r²SCAN), 7 runs (65 to 66 atoms): 252 to 1,048 s each on 32 vCPUs (AMD EPYC, Intel Xeon).", "single points of a free atom or molecule in VASP, in several spin states (r²SCAN) (1 atoms): 19 s on 16 vCPUs (Intel Xeon).", "a leg of a r²SCAN trajectory in VASP, 4 runs (66 atoms): 1,599 to 4,657 s each on 32 vCPUs (AMD EPYC).", "single points in VASP (r²SCAN, r²SCAN+rVV10, PBEsol, RPBE), 2 runs (65 to 66 atoms): 457 to 466 s each on 32 vCPUs (AMD EPYC, Intel Xeon).", "single points of a free atom or molecule in VASP, in several spin states (r²SCAN, r²SCAN+rVV10, PBEsol, RPBE) (1 atoms): 44 s on 16 vCPUs (Intel Xeon).", "r²SCAN single point in VASP, with Bader's charges by critic2 (66 atoms): 230 s on 32 vCPUs (AMD EPYC)."]}